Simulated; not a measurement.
{"formula": "AgGaTe2", "space_group": "I-42d", "property": "barrier to an ion's migration", "of": {"ion": "Ag", "charge": 1, "mechanism": "vacancy", "path": "the easiest"}, "method": {"name": "r²SCAN+rVV10 in a supercell, on paths from nudged elastic bands in the learned potential PET-MAD", "program": "Our DFT code, with UPET 0.3.1 and ASE 3.30 for the paths", "known_error": "For vacancies of singly charged cations in eleven crystals in our tests, plain r²SCAN missed measured barriers by 0.1 eV on average, and at worst by 0.3 eV."}, "notes": ["The barrier is the least energy, above the lowest form of one isolated vacancy, at which the hops that were found join into an endless path. The energy to make the vacancy, its binding to other defects, and zero-point motion are left out.", "The supercell has 64 atoms and repeats every 12.7 Å, with the crystal's lattice held. The vacancy is made by removing Ag⁺, against a uniform background charge, so no polaron goes with it.", "The potential's own figures, the neighbours at the saddle and the size corrections come from structures that the learned potential PET-MAD relaxed and DFT didn't. The potential was trained on r²SCAN, and has no notion of charge.", "Each energy has its own size correction, for the strain between the defect and its periodic copies, which the potential finds in a cell of 320 atoms.", "The search follows a limited number of forms and hops, and can miss a lower path.", "Fixed settings of the search for hops, unless a run says otherwise: BFGS relaxes the defect's forms to 0.015 eV/Å or for 150 steps, whichever comes first. Each hop is first relaxed halfway along, in up to 5 of the roomiest ways past the atoms in between. Only hops that may bear on a barrier, and a few more, get a band, by one of those ways. Another way gets one only if its middle lies below that band's top, so a lower way can be missed. A band starts with 5 to 9 images between its ends, and has springs of 1 eV/Å² and the improved tangent. FIRE moves it to 0.3 eV/Å or for 25 steps, and then, with its top image climbing and looser limits for the others, to 0.04 eV/Å or for 80 steps. A band that passes a resting place is split there. A top image that hasn't settled is then moved on its own, by BFGS. A hop is given up if its ends relax to other places, if over 0.12 eV/Å is left on its top image, or if an atom jumps over 2.2 Å between images. In a larger cell BFGS relaxes each form and saddle to 0.01 eV/Å or for 110 steps, with a saddle kept from moving along its unstable mode, or along its band if none is found. It counts as lost there if its fastest atom's distance to one of its 4 nearest neighbours changes by over 0.3 Å. Any band still running 120 minutes into the search is stopped, and so is any relaxation at 180 minutes.", "Fixed settings of the denser bands in PET-MAD: up to 12 hops that still have no saddle, and may decide the easiest path or the barrier that was asked for, get such bands from two starts, and keep the lower. Those have 7 to 35 images between their ends, whatever number the run has set, and springs of 5 eV/Å². FIRE moves them whole for up to 250 steps, and only then do their top images climb, by BFGS. They are given up 220 minutes into the search, and in this potential the search's other two limits on time are 180 minutes longer than usual.", "Fixed settings of DFT's correction of a hop: it takes up to 10 quasi-Newton steps, which start from the potential's force constants and move no atom over 0.2 Å. They end once the next is predicted to change the energy by under 0.02 eV, or 0.06 after the last that is allowed, and that change is added. A saddle whose first forces reach 0.15 eV/Å (rms) is also tested by a step off it, if any step is left.", "The values leave out spin–orbit coupling.", "The remaining notes are on the crystal's structure and ground state.", "r²SCAN+rVV10 puts Cu's and Ag's filled d levels too high, so such a compound's gap is typically 0.6 to 1.1 eV too narrow, and can close.", "With spin–orbit coupling a gap in r²SCAN+rVV10 is usually too narrow, so it needn't be nearer the real one than the gap without."], "caution": "Some of these results are doubtful; see the notes after them.", "values": {"barrier_eV": 0.53, "path_crosses_the_crystal": "in all three directions", "hops_calculated_in_DFT": [{"between": "two Ag sites", "length_Å": 4.37, "direction": "along ⟨201⟩", "saddle_above_the_lowest_form_eV": 0.53}], "neighbours_of_the_moving_ion": {"at_the_limiting_saddle": "5 Te at 2.72 to 3.14 Å and 2 Ga at 3.32 Å", "nearest_other_atom_there": "Te at 3.95 Å", "nearest_Te_there_had_they_not_moved": "2.48 to 3.30 Å", "nearest_Te_when_it_is_on_its_lattice_site": "4 at 2.77 Å"}, "size_correction_in_the_barrier_eV": -0.01, "by_the_learned_potential_alone": {"barrier_eV": 0.63, "energies_along_the_limiting_hop_without_size_correction_eV": [0.0, 0.09, 0.26, 0.46, 0.59, 0.64, 0.57, 0.44, 0.28, 0.09, 0.0], "limiting_hop_bows_by_Å": 0.9}}, "structure": {"cell": {"a": 6.327, "c": 12.049}, "sites": [["Ag", "4a", 0, 0, 0], ["Ga", "4b", 0, 0, 0.5], ["Te", "8d", 0.2685, 0.25, 0.125]], "relaxed_in": "r²SCAN+rVV10", "starting_structure": "a measured one from the Crystallography Open Database"}, "ground_state": {"method": "r²SCAN+rVV10", "program": "our DFT code", "energy_above_hull_meV_per_atom": 0, "magnetic_order": "none"}, "repeats": [{"of": "a search for hops corrected by DFT", "report": ["Barrier for Ag by vacancies, with the same supercell, vacancy and saddle calculated again in VASP: 0.53 eV. For the vacancy and the saddle, DFT's energy is that of a structure which the potential relaxed and DFT didn't, since DFT's forces on it were already small. The barrier includes the same −0.01 eV for the cell's size, from structures that the potential relaxed and DFT didn't. Whether the vacancy gives up its charge to the crystal's bands was tested only in our DFT code.", "Only the lowest vacancy and the limiting saddle were repeated. The hops, and any correction for the cell's size, come from structures that the potential relaxed and DFT didn't."]}], "notes_on_the_results": {"notes": ["For the vacancy and the saddle, DFT's energy is that of a structure which the potential relaxed and DFT didn't, since DFT's forces on it were already small.", "On the potential's vacancy and saddle, r²SCAN+rVV10 found forces of 0.04 eV/Å (rms), for which the change from relaxing, under 0.02 eV, was only estimated.", "Of 2 candidate hops, the potential has a finished band for each. With no correction for the cell's size, it has the limiting hop's top at 0.64 eV. The lowest hop that this calculation left to the potential is one of 6.33 Å along a, with its top at 1.10 eV.", "To the potential this lattice is squeezed, with a mean pressure of 1.0 GPa, which can shift its own values.", "In the supercell the potential has 0.64 eV for the saddle that limits its own easiest path, and on the same structures, with no atom moved, a second potential, PET-OMat, has 0.56 eV.", "The remaining notes are on the crystal's structure and ground state.", "Learned potentials relaxed some other structures of this formula and put them higher, and DFT didn't calculate them, so one may still be lower."]}, "run_times": {"this_property": ["The learned potential PET-MAD, relaxations and nudged elastic bands for a vacancy's hops, then single points of the smaller cell in PET-OMat (63 atoms, at least 2 paths, minima and saddles relaxed again with 319 atoms): 2.8 min on 16 vCPUs (AMD EPYC).", "The learned potential PET-MAD, finite-difference Hessian to precondition DFT's steps, 2 runs (63 atoms): 42 to 43 s each on 4 vCPUs (Intel Xeon).", "Our DFT code, r²SCAN+rVV10 single point, 2 runs (63 atoms, 4 k-points, charged cell): 31 to 32 s each on 16 vCPUs (AMD EPYC).", "Together these used 68 vCPU-minutes."]}}